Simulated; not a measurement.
{"formula": "SnP2O7", "space_group": "P-1", "property": "phonon spectrum", "method": {"name": "harmonic phonons by finite displacements in r²SCAN", "program": "The DFT code for the forces and phonopy 4.13 for the interpolation, with our own scripts for the force constants and sums", "known_error": "In our tests of r²SCAN on insulators without moments, the highest optical frequency at Γ, without any longitudinal shift, was typically 1.3% from the measured one (91 crystals) and the entropy at 298 K 1.2% (62), with nine in ten within about 6 and 4%, but one soft polar mode was 30% too low."}, "notes": ["The force constants are from frozen waves at 12 distinct wavevectors, on a superlattice that is at least 13 Å across.", "The LO–TO splitting is from Born charges and ε∞ found by perturbation theory with r²SCAN.", "The optical frequencies at Γ are without the shift of the longitudinal modes.", "The sums over the modes are given whether or not the crystal survives to each temperature, and leave out anharmonicity and thermal expansion.", "An instability between the calculated wavevectors could be missed, as could a weak one to a uniform strain.", "The Debye temperature is that of a Debye spectrum with the same mean frequency, and can lie far from the usual one, which rests on the sound waves.", "Wavevectors q are in the reciprocal axes of the conventional cell.", "The values leave out spin–orbit coupling.", "The remaining notes are on the crystal's structure and ground state.", "The gap in r²SCAN is typically 20 to 30% too narrow, by our tests."], "caution": "Some of these results are doubtful; see the notes after them.", "values": {"has_imaginary_modes": false, "highest_frequency_cm-1": 1284, "optical_frequencies_at_gamma_cm-1": [76, 79, 90, 122, 144, 147, 158, 179, 181, 192, 195, 206, 227, 230, 261, 270, 286, 292, 309, 340, 346, 347, 376, 378, 383, 388, 398, 413, 424, 457, 471, 472, 502, 558, 564, 571, 578, 606, 613, 639, 654, 725, 747, 984, 984, 1070, 1072, 1078, 1088, 1093, 1098, 1112, 1124, 1129, 1146, 1170, 1253], "highest_longitudinal_frequency_at_gamma_cm-1": 1284, "frequencies_at_zone_boundary_cm-1": {"q = (1/2, 1/2, 0)": [40, 51, 73, 77, 100, 124, 135, 136, 172, 174, 191, 197, 205, 215, 226, 234, 245, 263, 272, 279, 285, 297, 335, 338, 352, 354, 363, 379, 390, 393, 420, 435, 462, 467, 500, 511, 564, 565, 576, 577, 615, 629, 643, 648, 728, 734, 983, 985, 1078, 1079, 1092, 1095, 1098, 1109, 1126, 1132, 1154, 1162, 1238, 1239], "q = (0, 1/2, 1/2)": [53, 60, 88, 97, 118, 133, 143, 151, 162, 164, 175, 180, 196, 206, 211, 215, 221, 224, 249, 256, 297, 306, 312, 326, 354, 368, 373, 389, 403, 406, 419, 437, 463, 477, 490, 532, 578, 584, 585, 594, 596, 602, 630, 639, 732, 743, 968, 1071, 1075, 1082, 1083, 1085, 1100, 1103, 1126, 1130, 1140, 1143, 1172, 1274], "q = (0, 0, 1/2)": [57, 58, 60, 63, 93, 103, 128, 128, 148, 152, 180, 185, 192, 204, 220, 226, 254, 254, 270, 274, 283, 301, 334, 353, 366, 371, 377, 383, 394, 399, 409, 424, 460, 469, 490, 497, 561, 564, 586, 586, 611, 612, 638, 643, 737, 742, 988, 988, 1070, 1072, 1089, 1090, 1100, 1111, 1113, 1116, 1130, 1158, 1228, 1284], "q = (1/2, 1/2, 1/2)": [70, 73, 97, 117, 121, 127, 130, 143, 169, 184, 185, 188, 195, 203, 226, 228, 242, 258, 273, 276, 276, 287, 339, 345, 350, 351, 377, 378, 384, 395, 420, 432, 464, 465, 500, 507, 570, 571, 580, 587, 621, 622, 635, 639, 730, 735, 981, 981, 1081, 1085, 1094, 1096, 1104, 1109, 1127, 1131, 1147, 1148, 1238, 1248], "q = (0, 1/2, 0)": [75, 82, 88, 89, 104, 119, 126, 137, 152, 161, 173, 189, 192, 200, 209, 221, 222, 242, 250, 276, 299, 306, 321, 335, 355, 364, 371, 386, 392, 410, 412, 430, 471, 474, 504, 519, 574, 580, 583, 588, 598, 601, 637, 647, 727, 744, 1001, 1013, 1074, 1076, 1088, 1096, 1099, 1101, 1108, 1116, 1135, 1163, 1239, 1245], "q = (1/2, 0, 1/2)": [83, 86, 99, 115, 141, 141, 148, 152, 170, 176, 185, 193, 194, 200, 230, 232, 237, 242, 252, 263, 294, 295, 308, 309, 372, 372, 388, 390, 399, 402, 412, 421, 455, 462, 486, 491, 583, 587, 590, 592, 604, 611, 627, 639, 736, 741, 962, 965, 1078, 1083, 1086, 1090, 1103, 1114, 1120, 1125, 1148, 1156, 1254, 1255], "q = (1/2, 0, 0)": [86, 95, 103, 122, 125, 133, 143, 148, 157, 180, 185, 192, 198, 208, 225, 236, 240, 242, 257, 263, 289, 299, 318, 331, 366, 374, 380, 382, 390, 395, 412, 427, 459, 465, 483, 490, 578, 579, 586, 588, 606, 609, 640, 645, 735, 739, 965, 965, 1078, 1084, 1092, 1098, 1105, 1108, 1124, 1125, 1151, 1154, 1245, 1254]}, "dispersion_cm-1": {"(ζ, 0, 0)": {"ζ = 0": [0, 0, 0, 76, 79, 90, 122, 144, 154, 158, 180, 183, 192, 195, 206, 228, 230, 261, 286, 292, 309, 316, 341, 346, 347, 376, 378, 388, 391, 398, 413, 424, 467, 471, 474, 502, 559, 564, 571, 578, 609, 613, 643, 654, 725, 747, 984, 984, 1070, 1072, 1078, 1088, 1095, 1098, 1124, 1129, 1146, 1170, 1239, 1256], "ζ = 1/4": [47, 65, 80, 91, 104, 125, 133, 142, 160, 165, 176, 187, 203, 206, 209, 230, 238, 252, 271, 287, 291, 312, 327, 337, 361, 366, 378, 387, 393, 397, 412, 425, 464, 469, 477, 497, 570, 573, 578, 581, 607, 612, 641, 650, 729, 745, 973, 973, 1078, 1084, 1087, 1092, 1096, 1107, 1117, 1125, 1149, 1164, 1242, 1255], "ζ = 1/2": [86, 95, 103, 122, 125, 133, 143, 148, 157, 180, 185, 192, 198, 208, 225, 236, 240, 242, 257, 263, 289, 299, 318, 331, 366, 374, 380, 382, 390, 395, 412, 427, 459, 465, 483, 490, 578, 579, 586, 588, 606, 609, 640, 645, 735, 739, 965, 965, 1078, 1084, 1092, 1098, 1105, 1108, 1124, 1125, 1151, 1154, 1245, 1254]}, "(0, ζ, 0)": {"ζ = 0": [0, 0, 0, 76, 79, 90, 122, 144, 149, 158, 179, 182, 195, 205, 206, 228, 233, 261, 270, 286, 302, 309, 344, 346, 347, 378, 380, 385, 388, 398, 417, 424, 457, 471, 502, 507, 562, 564, 571, 578, 613, 615, 639, 654, 728, 747, 984, 1028, 1070, 1071, 1078, 1093, 1098, 1104, 1112, 1124, 1129, 1170, 1230, 1254], "ζ = 1/4*": [39, 53, 63, 82, 95, 112, 129, 137, 151, 159, 178, 185, 187, 197, 204, 234, 239, 247, 257, 280, 297, 314, 327, 346, 358, 365, 371, 385, 389, 409, 412, 429, 463, 475, 500, 515, 569, 570, 575, 582, 607, 609, 638, 650, 728, 745, 988, 1024, 1072, 1073, 1085, 1094, 1097, 1103, 1110, 1121, 1132, 1167, 1234, 1251], "ζ = 1/2": [75, 82, 88, 89, 104, 119, 126, 137, 152, 161, 173, 189, 192, 200, 209, 221, 222, 242, 250, 276, 299, 306, 321, 335, 355, 364, 371, 386, 392, 410, 412, 430, 471, 474, 504, 519, 574, 580, 583, 588, 598, 601, 637, 647, 727, 744, 1001, 1013, 1074, 1076, 1088, 1096, 1099, 1101, 1108, 1116, 1135, 1163, 1239, 1245]}, "(0, 0, ζ)": {"ζ = 0": [0, 0, 0, 76, 79, 90, 122, 144, 148, 158, 179, 184, 195, 196, 206, 227, 244, 261, 270, 286, 309, 316, 343, 347, 352, 376, 378, 384, 388, 398, 418, 424, 459, 471, 486, 502, 560, 564, 571, 579, 610, 613, 641, 654, 729, 747, 984, 995, 1070, 1072, 1078, 1092, 1098, 1103, 1112, 1124, 1129, 1170, 1224, 1284], "ζ = 1/4*": [25, 33, 49, 74, 82, 98, 123, 147, 150, 152, 181, 183, 188, 202, 205, 233, 243, 260, 269, 284, 297, 309, 333, 351, 363, 373, 377, 382, 393, 398, 413, 425, 459, 469, 487, 500, 560, 565, 578, 583, 610, 613, 639, 649, 732, 746, 985, 992, 1070, 1072, 1083, 1091, 1099, 1105, 1112, 1122, 1130, 1164, 1226, 1284], "ζ = 1/2": [57, 58, 60, 63, 93, 103, 128, 128, 148, 152, 180, 185, 192, 204, 220, 226, 254, 254, 270, 274, 283, 301, 334, 353, 366, 371, 377, 383, 394, 399, 409, 424, 460, 469, 490, 497, 561, 564, 586, 586, 611, 612, 638, 643, 737, 742, 988, 988, 1070, 1072, 1089, 1090, 1100, 1111, 1113, 1116, 1130, 1158, 1228, 1284]}}, "density_of_states": {"bin_width_cm-1": 100, "percent_of_modes": [6, 15, 14, 14, 9, 8, 7, 3, 0, 3, 8, 9, 3]}, "mean_frequency_cm-1": 525, "mean_frequency_by_element_cm-1": {"Sn": 214, "P": 658, "O": 532}, "debye_temperature_of_the_mean_frequency_K": 1008, "widest_gap_cm-1": 215, "branch_groups": [{"branches": 32, "range_cm-1": [0, 437], "kinetic_energy_percent": {"O": 71, "Sn": 18, "P": 12}}, {"branches": 4, "range_cm-1": [454, 532], "kinetic_energy_percent": {"O": 76, "P": 23}}, {"branches": 8, "range_cm-1": [558, 654], "kinetic_energy_percent": {"O": 67, "P": 29}}, {"branches": 2, "range_cm-1": [725, 747], "kinetic_energy_percent": {"P": 58, "O": 41}}, {"branches": 14, "range_cm-1": [962, 1284], "kinetic_energy_percent": {"O": 72, "P": 28}}], "zero_point_energy_meV_per_atom": 97.7, "vibrational_free_energy_meV_per_atom": {"50 K": 98, "100 K": 96, "200 K": 89, "298 K": 76, "600 K": 6, "1000 K": -137}, "vibrational_entropy_J_per_K_mol_atoms": {"50 K": 1.0, "100 K": 3.8, "200 K": 9.9, "298 K": 15.4, "600 K": 28.4, "1000 K": 39.8}, "isochoric_heat_capacity_J_per_K_mol_atoms": {"50 K": 2.2, "100 K": 6.1, "200 K": 11.9, "298 K": 15.6, "600 K": 21.1, "1000 K": 23.3}, "isochoric_specific_heat_at_298_K_J_per_g_K": 0.534, "mean_on_site_force_constant_N_per_m": {"Sn": 466, "P": 1040, "O": 388}, "rms_displacement_along_one_axis_at_298_K_Å": null, "rms_displacement_along_one_axis_at_0_K_Å": null, "rms_displacement_by_axis_at_298_K_Å": null}, "structure": {"cell": {"a": 5.116, "b": 6.764, "c": 8.415, "alpha": 68.66, "beta": 88.81, "gamma": 88.8}, "sites": [["Sn", "2i", 0.2419, 0.2104, 0.2312], ["P", "2i", 0.2474, 0.1161, 0.6636], ["P", "2i", 0.2768, 0.4512, 0.8127], ["O", "2i", 0.0356, 0.9407, 0.2842], ["O", "2i", 0.0958, 0.6414, 0.7396], ["O", "2i", 0.1765, 0.2867, 0.9781], ["O", "2i", 0.2857, 0.344, 0.6733], ["O", "2i", 0.3099, 0.1494, 0.4804], ["O", "2i", 0.4372, 0.9623, 0.7866], ["O", "2i", 0.4439, 0.4843, 0.1746]], "relaxed_in": "r²SCAN", "starting_structure": "a calculated one from the Materials Project"}, "ground_state": {"method": "r²SCAN", "program": "dft", "energy_above_hull_meV_per_atom": 0, "magnetic_order": "none"}, "notes_on_the_results": {"notes": ["No mode is imaginary at the wavevectors that were calculated. Between them the interpolation dips to 4i cm⁻¹ in a few modes, which is probably its own error.", "The zone's boundary is listed only where a wave doubles the cell. The softest mode there has 54% of its kinetic energy on O and 36% on Sn. O moves furthest.", "The displacements are unsettled and may be far off, and the sums at 50 to 200 K are less sure than the rest, since they rest on the longest waves, which the interpolation makes too soft.", "The dispersion's lines are in the reciprocal axes of the conventional cell, and run from Γ up to the wave that doubles the primitive cell. A point with * is interpolated, which is least sure for the lowest branches, and can make a real mode imaginary. At ζ = 0 the longitudinal modes have their shift for that direction. Here the interpolation may well make the lowest modes too soft."]}, "run_times": {"this_property": ["r²SCAN single point, 391 runs: from 7 s (20 atoms, 64 k-points) to 77 s (80 atoms, 16 k-points) on 16 vCPUs, summing to 2.5 h.", "r²SCAN DFPT permittivity and Born charges with their ground state (20 atoms, 45 k-points, further k-points of its own for the field's response): 14 s on 16 vCPUs (AMD EPYC).", "phonopy, phonon spectrum and thermal properties from given force constants (20 atoms): 10 s on 4 vCPUs (AMD EPYC).", "phonopy, phonon density of states from given force constants (20 atoms): 5 s on 4 vCPUs (AMD EPYC).", "phonopy, phonon dispersion from given force constants (20 atoms): 2 s on 4 vCPUs (AMD EPYC).", "Together these used 41 vCPU-hours."]}}